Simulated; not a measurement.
{"formula": "C6H12N2O5S", "space_group": "P-1", "property": "refractive index and optical absorption", "method": {"name": "r²SCAN+rVV10 by independent particles, moved to HSE06's gap, without excitons, local fields, phonons or spin–orbit coupling", "program": "dft", "known_error": "In our tests on three crystals of molecules or rare-gas atoms the refractive index was 6 to 9% too high, partly because their relaxed cells are denser than the measured ones."}, "notes": ["Local fields, which are strong in a molecule or a molecular ion, would lower the index most along its bonds, and can halve the birefringence, though they hardly changed a carbonate's.", "The onsets rest on HSE06's gap, which is too narrow in such crystals, and leave out excitons, which lower a real edge and so take back much of that error, or reverse it. In our two tests, that gap lay 0.3 and 0.4 eV above the measured edge of absorption.", "Coordinates of k are in the reciprocal axes of the conventional cell.", "The remaining notes are on the crystal's structure and ground state.", "In a crystal of molecules, the gap in r²SCAN+rVV10 was typically 35 to 45% narrower than by G₀W₀ in our tests."], "values": {"refractive_index_at_long_wavelengths": 1.68, "electronic_permittivity": 2.81, "refractive_index_at_589_nm": 1.7, "refractive_index_at_589_nm_by_polarisation": {"at 33° from b": 1.55, "at 33° from a": 1.76, "at 5° from c": 1.78}, "birefringence_at_long_wavelengths": 0.207, "birefringence_at_589_nm": 0.228, "abbe_number": 37, "onset_of_direct_absorption_at_1_per_μm_eV": 4.56, "onset_above_band_gap_eV": 0.13, "onset_of_direct_absorption_at_10_per_μm_eV": 5.26, "direct_absorption_at_589_nm_per_μm": 0, "efficiency_of_an_ideal_solar_cell_0.5_μm_thick_by_direct_absorption_percent": 0.0}, "structure": {"cell": {"a": 5.215, "b": 6.805, "c": 12.315, "alpha": 80.31, "beta": 83.02, "gamma": 86.24}, "sites": [["C", "2i", 0.056, 0.2565, 0.2662], ["C", "2i", 0.0764, 0.2736, 0.3843], ["C", "2i", 0.0788, 0.2187, 0.0453], ["C", "2i", 0.1314, 0.6801, 0.9046], ["C", "2i", 0.1435, 0.6607, 0.7939], ["C", "2i", 0.2707, 0.1367, 0.1088], ["H", "2i", 0.0924, 0.2033, 0.9586], ["H", "2i", 0.1669, 0.4135, 0.3867], ["H", "2i", 0.1487, 0.7447, 0.4659], ["H", "2i", 0.1677, 0.6849, 0.2032], ["H", "2i", 0.199, 0.1507, 0.4214], ["H", "2i", 0.284, 0.6155, 0.9538], ["H", "2i", 0.2832, 0.844, 0.562], ["H", "2i", 0.2843, 0.5922, 0.569], ["H", "2i", 0.3042, 0.5793, 0.7547], ["H", "2i", 0.3942, 0.0873, 0.2643], ["H", "2i", 0.44, 0.0518, 0.08], ["H", "2i", 0.4539, 0.703, 0.1675], ["O", "2i", 0.0147, 0.2185, 0.6522], ["O", "2i", 0.3032, 0.1641, 0.7944], ["O", "2i", 0.3024, 0.6437, 0.1489], ["O", "2i", 0.4285, 0.3764, 0.6186], ["O", "2i", 0.4192, 0.0199, 0.628], ["N", "2i", 0.1787, 0.7271, 0.5488], ["N", "2i", 0.2534, 0.1568, 0.2159], ["S", "2i", 0.2896, 0.1967, 0.6735]], "relaxed_in": "r²SCAN+rVV10", "starting_structure": "a measured one from the Crystallography Open Database"}, "ground_state": {"method": "r²SCAN+rVV10", "program": "dft", "energy_above_hull_meV_per_atom": 134, "magnetic_order": "none"}, "notes_on_the_results": {"notes": ["Every transition is moved up by 1.19 eV, which makes the least direct gap 4.43 eV, as in HSE06. That is also its band gap.", "The transition across r²SCAN+rVV10's least direct gap, at the zone-boundary point k = (0, 0.5, 0), is weak: its Kane energy 2|p|²/m is 0.05 eV, as a mean over polarisations. The first transition at that point whose mean Kane energy is 1 eV or more lies 1.26 eV higher.", "Some polarisation reaches 1 per μm at 4.45 eV, and at 4.70 eV all of them do, a spread of 0.25 eV. The first polarisation lies at 38° from b and the last at 27° from a, 78° apart. In between, the strongest absorption falls back to 1.8 per μm, at 4.56 eV.", "Up to 11 eV, the mean ε₂, smoothed by 0.1 eV, has peaks of 0.55 at 4.9 eV, 3.0 at 5.8 eV, 2.6 at 6.6 eV and 0.89 at 7.8 eV."]}, "run_times": {"this_property": ["HSE06 single point with band energies (52 atoms, 18 k-points, bands at 7 k-points): 31 s on 16 vCPUs (AMD EPYC).", "r²SCAN+rVV10 single point with independent-particle optics (52 atoms, 40 k-points, 195 bands, k·p interpolation between the k-points): 57 s on 16 vCPUs (AMD EPYC).", "r²SCAN+rVV10 single point with independent-particle optics (52 atoms, 40 k-points, 1 k-point for the optics, 70 empty bands): 23 s on 16 vCPUs (AMD EPYC).", "Together these used 30 vCPU-minutes."]}}